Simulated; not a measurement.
{"formula": "Sb", "space_group": "R-3m", "property": "the elastic constants, and the bulk, shear and Young's moduli", "method": {"name": "small strains, starting from the crystal as relaxed in RPBE", "program": "our DFT code", "run_in": "RPBE", "as_run": ["Our DFT code strained the relaxed crystal, in RPBE."], "by_quantity": ["bulk modulus: RPBE, Hill's mean"], "in_general": "The cell is strained slightly along each independent direction, its atoms are relaxed, and the elastic constants are read from the stresses, in the ground state's own method and magnetic order. The moduli are Hill's means for a dense polycrystal at 0 K. They say how a perfect crystal gives at first, and nothing of when it yields or breaks. Our DFT code, VASP or ABINIT gives the forces and stresses, and our own scripts fit the constants to them. Outside our DFT code they also relax the atoms, and they correct VASP's stress for its cutoff."}, "notes": ["Our DFT code strained the relaxed crystal, in RPBE."], "caution": "Some of these results are doubtful; see the notes after them.", "values": {"bulk_modulus_in_GPa": 26, "shear_modulus_in_GPa": 18, "Young's_modulus_in_GPa": 43}, "structure": {"cell": {"a": 4.398, "c": 11.978}, "sites": [["Sb", "6c", 0, 0, 0.2303]], "relaxed_in": "RPBE", "starting_structure": "a measured one from the Crystallography Open Database"}, "notes_on_the_results": {"notes": ["Elastic constants in GPa (atoms relaxed under strains of about 2%, x along a and y in the plane of a and b): C₁₁ = 78.0, C₁₂ = 21.5, C₁₃ = 15.2, C₃₃ = 20.7, C₄₄ = 19.4, C₁₄ = −12.3.", "A polycrystal, by Hill's mean: bulk modulus 25.5 GPa, shear modulus 17.9 GPa, Young's modulus 43.5 GPa, Poisson's ratio 0.22. The crystal is so anisotropic that the mean is only a rough guide, since Reuss's and Voigt's bounds put the bulk modulus between 19.9 and 31.2 GPa and the shear modulus between 14.0 and 21.7 GPa."]}, "run_times": {"this_calculation": ["Our DFT code, RPBE relaxation in a fixed cell for the elastic constants, 4 runs (2 atoms, 19×19×19 k-mesh): from 46 s (4 steps) to 1.9 min (5 steps) on 16 vCPUs (Intel Xeon), summing to 5.2 min."]}}